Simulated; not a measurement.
{"formula": "La6GaSn", "space_group": "P4/mmm", "property": "relaxed structure and formation energy", "method": {"name": "r²SCAN", "program": "dft", "known_error": "On alloys and other crystals with few anions or none in our tests, it missed measured formation enthalpies by 0.05 eV per atom and volumes by 1.5% on average. Its competing phases and elements may have used any of our builds. Put on one zero, their energies agreed within 0.13 meV per atom in nine of ten, but about one magnetic run in fifty ended in another state."}, "notes": ["A learned potential took the relaxation's first steps, and DFT finished it. No distortion of lower symmetry was looked for, except any that an order of spins or orbitals brings, so the crystal may be unstable against one.", "The values with spin–orbit coupling rest on a further run, with no atom moved and the spins started along c. All the others leave it out.", "The hull is built from a list of measured and predicted phases of these elements, in the same method. Most of those were relaxed by a learned potential and then loosely by DFT, which in a few left the potential's cell as it was.", "The states at the Fermi level are averaged over about 0.1 eV.", "A label such as La1 counts that element's sites, in the structure's order.", "The formation energy is relative to double hcp La, α-Ga and grey Sn.", "Our list of phases has no other structure of this formula, so none was compared.", "r²SCAN puts grey tin, the reference for Sn, about 0.1 eV per atom too far below white tin, the metal (against the real difference in Mehl et al., arXiv:2010.07168). So a metal's formation energy can be about 0.1 eV too high for each Sn atom, as our fit to measured intermetallics also finds, with a wide scatter. That changes its energy above the hull only where elemental Sn is a competing phase."], "caution": "Some of these results are doubtful; see the notes after them.", "structure": {"cell": {"a": 5.004, "c": 9.98}, "sites": [["La", "1a", 0, 0, 0], ["La", "1b", 0, 0, 0.5], ["La", "4i", 0, 0.5, 0.2443], ["Ga", "1c", 0.5, 0.5, 0], ["Sn", "1d", 0.5, 0.5, 0.5]], "relaxed_in": "r²SCAN", "before_relaxation": {"source": "a calculated one from the Alexandria database", "space_group": "P4/mmm", "cell": {"a": 4.994, "c": 9.968}, "sites": [["La", "1a", 0, 0, 0], ["La", "1b", 0, 0, 0.5], ["La", "4i", 0, 0.5, 0.2454], ["Ga", "1c", 0.5, 0.5, 0], ["Sn", "1d", 0.5, 0.5, 0.5]]}}, "values": {"formation_energy_eV_per_atom": -0.432, "energy_above_hull_meV_per_atom": 47, "cohesive_energy_eV_per_atom": 4.14, "band_gap_eV": 0.0, "states_at_fermi_level_per_eV_per_atom": 1.16, "unenhanced_sommerfeld_coefficient_mJ_per_K2_per_mol_of_atoms": 2.74, "density_g_per_cm3": 6.79, "volume_Å3_per_atom": 31.23, "magnetic_order": "ferromagnetic", "kind_of_order_is_decided_in_this_method": false, "net_moment_μB_per_formula_unit": 1.12, "formation_energy_with_spin_orbit_eV_per_atom": -0.431, "band_gap_with_spin_orbit_eV": 0.0, "dimensions_of_bonding": 3, "is_polar": false, "nearest_neighbours_Å": {"La–Ga": 3.49, "La–La": 3.49, "La–Sn": 3.54}, "neighbours": {"La1": "8 La at 3.49 Å and 4 Ga at 3.54 Å [cuboctahedron]", "La2": "4 Sn at 3.54 Å and 8 La at 3.57 Å", "La3": "8 La (2 at 3.49, 4 at 3.54 and 2 at 3.57 Å), 2 Ga at 3.49 Å and 2 Sn at 3.57 Å [cuboctahedron]", "Ga": "12 La (8 at 3.49 and 4 at 3.54 Å) [cuboctahedron]", "Sn": "12 La (4 at 3.54 and 8 at 3.57 Å) [cuboctahedron]"}, "energy_above_that_mixture_meV_per_atom": 47}, "notes_on_the_results": {"notes": ["The magnetic order is undecided, since the lowest states are too close to rank with confidence. DFT often gives a metal weak moments that the real one lacks, so this one's may not be real.", "Its states at the Fermi level have no value with spin–orbit coupling, since the ground state and the further runs with it and without it don't all have the same net moment, which may or may not be the coupling's doing."]}, "run_times": {"relaxation_and_ground_state": ["The learned potential PET-MAD, first guess at the structure, which DFT may not use (8 atoms): 15 s on 4 vCPUs (AMD EPYC).", "r²SCAN single point, 19 runs (8 atoms): from 11 s (128 k-points, light settings) to 84 s (128 k-points, spin-polarised, light settings) on 4 vCPUs (AMD EPYC), summing to 13 min.", "r²SCAN single point, 6 runs (16 atoms, spin-polarised, light settings): from 17 s (64 k-points) to 39 s (75 k-points) on 16 vCPUs, summing to 2.3 min.", "r²SCAN relaxation (8 atoms, 144 k-points, spin-polarised, 4 steps): 21 s on 16 vCPUs (AMD EPYC).", "r²SCAN single point with band energies (8 atoms, 384 k-points, bands at 93 k-points, spin-polarised): 35 s on 16 vCPUs (AMD EPYC).", "r²SCAN single point with density of states (8 atoms, 64 k-points, 512-point k-mesh for the density of states, spin-polarised): 12 s on 16 vCPUs (AMD EPYC).", "r²SCAN+SOC single point with density of states (8 atoms, 64 k-points, 512-point k-mesh for the density of states): 44 s on 16 vCPUs (AMD EPYC).", "Together these used 2.0 vCPU-hours."]}}